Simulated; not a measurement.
{"guest": "Hf", "face": "tetragonal MoSi₂(112)", "about": "Hf in place of Mo, from the face inwards. That bears on whether it gathers at the face of a growing film of MoSi2, or is buried in it. The face was cut from the crystal with a = 3.22, c = 7.87 Å, with Si outermost. Its outer atoms shift off their symmetric places, in patterns that lie within 0.02 eV a cell of one another.", "method": "Plane-wave PAW DFT in VASP 6.6.1, with its usual datasets at 450 eV. rev-vdW-DF2 made the structures, from the proposals of the learned potential PET-MAD. RPBE, BEEF-vdW and r²SCAN+rVV10 are single points on those, with all lengths scaled to each one's own lattice. The face is an ideal one, in a small cell with no other defect, and energies are electronic unless they say otherwise. The slab is Mo20Si48, 10.3 Å thick with its lowest 20 atoms held, in a cell of 0.83 nm² by 24 Å. Its k-mesh is 3×2 shifted for structures and 4×4 shifted for energies, which are extrapolated from a Gaussian smearing of 0.2 eV, and have a dipole correction. The slab's runs have no spin, and each state was tested for a magnet from one start in rev-vdW-DF2. As the clean slab relaxed, an atom moved by 0.34 Å from the ideal cut. Against rev-vdW-DF2's, lengths are +0.5% in RPBE, +0.0% in BEEF-vdW, -0.5% in r²SCAN+rVV10. The guest is counted from solid Hf, and the atom that it replaces from solid Mo, which needn't be in equilibrium with this compound.", "search": "One Mo atom was replaced in each of 3 of its planes. At each site, PET-MAD relaxed 32 starts up to 1.5 Å off the site, and DFT the lowest one or two that stayed within 2.4 Å of it and left the other atoms on theirs. Any structure in which whole planes of the film had slid was set aside, even if lower, since these values are for the unfaulted film. The guest may be lower between the atoms, on top of the face, or where a neighbour has filled the site, none of which is sought here, and nor is any barrier.", "known_errors": ["Our check against measurements, mostly quoted ones, had only lone atoms in pure metals, with no halogen and only two on a lattice site. It added the interstitials' zero-point energies. For the deepest H's energy against the enthalpy of solution in the bulk, in 14 cases (H), rev-vdW-DF2 was off by a mean 0.11 eV (24% of their mean size), and by 21% in the changes between them, which met our mark. The first figure is 42% in RPBE, 52% in BEEF-vdW and 23% in r²SCAN+rVV10. For the face's state against the deepest, beside the enthalpy of segregation, in 15 cases (C, S, Si and H), rev-vdW-DF2 was off by a mean 0.29 eV (23% of their mean size), and by 56% in the changes between them, which missed our mark. The first figure is 25% in RPBE, 25% in BEEF-vdW and 30% in r²SCAN+rVV10. Those on a lattice site were off by 0.70 eV (50%) and 0.75 eV (79%), against measurements that we had marked beforehand as weak.", "In random samples, the differences between a case's states and tops moved by a mean 0.01 eV (1% of their mean size) and at most 0.10 eV, in 174 cases, with two more k-points each way in rev-vdW-DF2. Lone atoms' formation energies then moved by a mean 0.01 eV (1% of their mean size) and at most 0.14 eV, in 171 cases. The Bader charges' grid wasn't tested.", "Our DFT code, a second code with its own datasets, differed on the energies between states and tops by a mean 0.02 eV (1% of their mean size) and at most 0.14 eV, in 122 cases, and in r²SCAN+rVV10 by a mean 0.02 eV (1% of their mean size) and at most 0.15 eV, in 122 cases. It didn't repeat the formation energies.", "On lattice sites, a larger slab moved those differences in rev-vdW-DF2 by a mean 0.11 eV (13% of their mean size) and at most 0.53 eV, in 18 cases, and the formation energies by a mean 0.09 eV (5% of their mean size) and at most 0.59 eV, in 20 cases.", "Between the atoms, a larger slab moved those differences in rev-vdW-DF2 by a mean 0.08 eV (4% of their mean size) and at most 0.37 eV, in 9 cases, and the formation energies by a mean 0.05 eV (4% of their mean size) and at most 0.20 eV, in 9 cases.", "With three times the starts, on the same potential, 1 of 119 states and 1 of 15 tops were new or over 0.05 eV lower."], "sites": [{"site_under_the_outermost_atoms_Å": 1.1, "the_guest_lies": "in the site", "formation_energy_eV": {"rev-vdW-DF2": 0.38, "RPBE": 0.49, "BEEF-vdW": 0.5, "r²SCAN+rVV10": 0.5, "range": "0.12 eV, 26% of their mean size", "signs": "agree"}, "energy_over_that_at_5.0_Å_eV": {"rev-vdW-DF2": -0.69, "RPBE": -0.72, "BEEF-vdW": -0.71, "r²SCAN+rVV10": -0.84, "range": "0.15 eV, 20% of their mean size", "signs": "agree"}, "in_rev-vdW-DF2": {"move_off_the_site_Å": 0.29, "height_over_the_clean_face's_outermost_atoms_Å": -0.86, "nearest_neighbours_Å": {"Si": [2.64, 2.64, 2.65, 2.67, 2.67, 2.7, 2.74, 2.77, 2.81]}, "bader_charge_e": 1.2, "largest_move_of_a_film_atom_Å": 0.26, "it_and_its_neighbours_Å": "Hf 0.00 0.00 -0.86; Si -0.25 2.41 0.17; Si -0.14 -2.47 0.06; Si 2.36 -1.11 -0.40; Si -2.39 -1.12 -0.43; Si 2.28 1.18 -1.60; Si -2.31 1.19 -1.58; Si -0.01 -2.23 -2.44; Si -0.01 2.29 -2.41; Si -0.01 0.03 -3.67"}}, {"site_under_the_outermost_atoms_Å": 3.1, "the_guest_lies": "in the site", "formation_energy_eV": {"rev-vdW-DF2": 0.7, "RPBE": 0.83, "BEEF-vdW": 0.83, "r²SCAN+rVV10": 0.88, "range": "0.18 eV, 22% of their mean size", "signs": "agree"}, "energy_over_that_at_5.0_Å_eV": {"rev-vdW-DF2": -0.37, "RPBE": -0.38, "BEEF-vdW": -0.39, "r²SCAN+rVV10": -0.46, "range": "0.09 eV, 23% of their mean size", "signs": "agree"}, "in_rev-vdW-DF2": {"move_off_the_site_Å": 0.2, "height_over_the_clean_face's_outermost_atoms_Å": -2.87, "nearest_neighbours_Å": {"Si": [2.68, 2.68, 2.7, 2.71, 2.73, 2.73, 2.74, 2.74, 2.81, 2.84], "Mo": [3.07, 3.1]}, "bader_charge_e": 1.2, "largest_move_of_a_film_atom_Å": 0.55, "it_and_its_neighbours_Å": "Hf 0.00 0.00 -2.87; Si -2.37 -1.18 -2.45; Si -0.13 -2.40 -1.68; Si 2.29 1.15 -3.70; Si -2.32 1.14 -3.70; Si 2.42 -1.20 -2.48; Si -0.02 2.29 -4.35; Si -0.03 2.37 -1.49; Si -0.02 -2.29 -4.38; Si -0.02 -0.01 -5.68; Si -0.15 0.34 -0.05; Mo 2.26 1.13 -1.13; Mo -2.32 1.10 -1.13"}}, {"site_under_the_outermost_atoms_Å": 5.0, "the_guest_lies": "in the site", "formation_energy_eV": {"rev-vdW-DF2": 1.06, "RPBE": 1.2, "BEEF-vdW": 1.22, "r²SCAN+rVV10": 1.34, "range": "0.28 eV, 23% of their mean size", "signs": "agree"}, "in_rev-vdW-DF2": {"move_off_the_site_Å": 0.04, "height_over_the_clean_face's_outermost_atoms_Å": -5.0, "nearest_neighbours_Å": {"Si": [2.64, 2.64, 2.67, 2.67, 2.68, 2.68, 2.68, 2.68, 2.69, 2.69], "Mo": [3.21, 3.21, 3.22, 3.22]}, "bader_charge_e": 1.13, "largest_move_of_a_film_atom_Å": 0.12, "it_and_its_neighbours_Å": "Hf 0.00 0.00 -5.00; Si 0.01 -0.02 -2.36; Si 0.00 0.01 -7.64; Si -2.31 -1.14 -4.31; Si 2.32 -1.14 -4.31; Si -2.32 1.15 -5.68; Si 2.32 1.15 -5.68; Si 0.00 -2.30 -3.64; Si 0.00 2.30 -3.63; Si 0.00 2.31 -6.38; Si 0.00 -2.30 -6.41; Mo -2.28 1.14 -3.04; Mo 2.27 1.14 -3.04; Mo 2.28 -1.13 -6.98; Mo -2.28 -1.13 -6.98"}}], "run_times": ["rev-vdW-DF2 single points on a crystal at several volumes in VASP, 3 runs (1 to 3 atoms): 280 to 444 s each on 16 vCPUs (AMD EPYC, Intel Xeon).", "RPBE single points on a crystal at several volumes in VASP, 3 runs (1 to 3 atoms): 25 to 72 s each on 16 vCPUs (AMD EPYC).", "BEEF-vdW single points on a crystal at several volumes in VASP, 3 runs (1 to 3 atoms): 420 to 454 s each on 16 vCPUs (AMD EPYC).", "r²SCAN+rVV10 single points on a crystal at several volumes in VASP, 3 runs (1 to 3 atoms): 94 to 568 s each on 16 vCPUs (AMD EPYC, Intel Xeon).", "a search with the learned potential PET-MAD, 4 runs (68 atoms): 48 to 94 s each on 16 vCPUs (AMD EPYC).", "rev-vdW-DF2 relaxation of a slab in VASP, with the learned potential PET-MAD choosing the steps, 7 runs (68 atoms): 513 to 933 s each on 16 vCPUs (AMD EPYC, Intel Xeon).", "rev-vdW-DF2 single point on a slab in VASP, with Bader's charges by critic2, 5 runs (68 atoms): 457 to 693 s each on 16 vCPUs (AMD EPYC).", "RPBE, BEEF-vdW and r²SCAN+rVV10 single points on a slab in VASP, 4 runs (68 atoms): 2,379 to 3,322 s each on 16 vCPUs (AMD EPYC, Intel Xeon).", "rev-vdW-DF2 test for spin in VASP, 4 runs (68 atoms): 861 to 1,205 s each on 16 vCPUs (AMD EPYC, Intel Xeon)."]}